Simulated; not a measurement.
{"formula": "LaCu2Al10", "space_group": "Fmmm", "property": "plasma frequency and Fermi velocity", "method": {"name": "r²SCAN", "program": "The DFT code and BoltzTraP2 26.3.1", "known_error": "In our tests on 28 metals, its plasma frequencies missed the measured ones by 13% in the median and were mostly too high, most of all in the magnets Fe and FeSn, at 1.7 and 2.6 times the measured."}, "notes": ["BoltzTraP2 interpolated the bands from 2970 irreducible k-points. The sums over the Fermi surface are at 300 K, without spin–orbit coupling. The plasma frequency is Drude's, unscreened. All electrons are taken to have one mean free path λ, which isn't calculated. Correlations that make electrons heavier are left out."], "structure": {"cell": {"a": 5.152, "b": 12.469, "c": 13.561}, "sites": [["La", "4a", 0, 0, 0], ["Cu", "8d", 0.25, 0, 0.25], ["Al", "8e", 0.25, 0.25, 0], ["Al", "16m", 0, 0.1095, 0.379], ["Al", "16m", 0, 0.173, 0.1805]], "relaxed_in": "r²SCAN", "starting_structure": "a calculated one from the Materials Project"}, "values": {"plasma_frequency_eV": 5.99, "rms_fermi_velocity_1e5_m_per_s": 7.76, "resistivity_times_mean_free_path_1e-16_ohm_m2": 11.6, "lowest_plasma_frequency_eV": 4.63, "highest_plasma_frequency_eV": 7.13, "resistivity_times_mean_free_path_along_best_axis_1e-16_ohm_m2": 8.64, "resistivity_times_mean_free_path_along_worst_axis_1e-16_ohm_m2": 16.8}, "ground_state": {"method": "r²SCAN", "program": "dft", "energy_above_hull_meV_per_atom": 40, "magnetic_order": "none"}, "notes_on_the_results": {"notes": ["The plasma frequency is 7.13 eV along c, 5.95 along a and 4.63 along b, with a root mean square of 5.99. On their own k-mesh, these sums have 0.38 states per eV and atom at the Fermi level.", "The resistivity times λ is 8.64 × 10⁻¹⁶ Ω m² along c, 12.1 along a and 16.8 along b, with a harmonic mean of 11.6."]}, "run_times": {"this_property": ["r²SCAN single point with band energies, 11 runs (13 atoms, 256 k-points): from 7 s (bands at 72 k-points) to 26 s (bands at 1,144 k-points) on 16 vCPUs (AMD EPYC), summing to 3.0 min.", "BoltzTraP2, band interpolation and Boltzmann transport, 5 runs (13 atoms): from 9 s (7 bands, 72 irreducible k-points) to 56 s (8 bands, 2,970 irreducible k-points) on 4 vCPUs (Intel Xeon), summing to 1.8 min.", "Together these used 56 vCPU-minutes."]}}